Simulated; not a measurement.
{"formula": "SrBe3O4", "space_group": "P-62c", "property": "orbital make-up of the electronic states", "method": {"name": "r²SCAN, with Löwdin's projections of the states", "program": "our DFT code", "known_error": "In our tests on 61 crystals, our DFT code and VASP agreed within 0.05 eV on a centre and 1 point on a share nine times in ten, but another choice of orbitals often changes a share by 10 to 60% of itself, and typically moves a centre by 0.1 eV, or by 0.3 for an early metal's d and 0.7 for a metal's p."}, "notes": ["Our DFT code projects the states on free atoms' orbitals, made orthogonal by Löwdin's method, and our own script averages over energy, so counts and shares are approximate.", "A shell's centre is the mean energy of the middle 80% of its filled states, over all its element's atoms, and its marks are the means around their 10% and 90% points. Its count includes its share of the bonds, so a formally empty shell has one too.", "What a shell has below the lowest energy that is counted, as in the 2s bands of N, O and F, is left out, so its count can be short.", "Energies are from the valence-band top, and states are counted down to −12 eV. A shell may have gaps between its marks, so its centre is a mean and needn't be a level. Weight in a distant band can pull a mark far out, and the centre too.", "The shares of the highest filled and the lowest empty state are means over any states that are degenerate with them. Those within 0.3 eV can differ, since a flatter band nearby can outweigh that state.", "The empty d shell of Sr is projected on for the shares, and not for the counts.", "The d shell of Sr is wide enough to take in part of the neighbours' states, so its weight in the filled states can be too high.", "The remaining notes are on the crystal's structure and ground state.", "The gap in r²SCAN is typically 20 to 30% too narrow, by our tests."], "caution": "Some of these results are doubtful; see the notes after them.", "values": {"filled_shells": {"O 2p": {"electrons_per_atom": 5.1, "centre_eV": -2.28, "lower_mark_eV": -4.7, "upper_mark_eV": -0.5}}, "shares_within_0.3_eV_of_the_valence_band_top_percent": {"O 2p": 94, "Sr 4d": 3, "the rest": 3}, "shares_within_0.3_eV_of_the_conduction_band_bottom_percent": {"Sr 4d": 16, "O 2p": 6, "the rest": 78}, "shares_of_the_highest_filled_state_percent": {"O 2p": 96, "Sr 4d": 2, "the rest": 2}, "shares_of_the_lowest_empty_state_percent": {"Sr 4d": 15, "O 2p": 3, "the rest": 82}}, "structure": {"cell": {"a": 4.587, "c": 8.917}, "sites": [["Sr", "2c", "1/3", "2/3", 0.25], ["Be", "2a", 0, 0, 0], ["Be", "4f", "1/3", "2/3", 0.5711], ["O", "2d", "2/3", "1/3", 0.25], ["O", "6g", 0.3344, 0, 0]], "relaxed_in": "r²SCAN", "starting_structure": "a measured one from the Crystallography Open Database"}, "ground_state": {"method": "r²SCAN", "program": "our DFT code", "energy_above_hull_meV_per_atom": 0, "magnetic_order": "none"}, "notes_on_the_results": {"notes": ["The rest of the states lies in shells that aren't named, such as most elements' outer s, or in no orbital, as between the atoms. At the conduction-band bottom it is so large that the named shells are a poor description. Most metals' empty p shells aren't projected on, so their neighbours' counts and shares take in part of that weight."]}, "run_times": {"this_property": ["Our DFT code, r²SCAN single point with density of states, 2 runs (16 atoms, 147 k-points, 1,372-point k-mesh for the density of states): 11 to 14 s each on 16 vCPUs (AMD EPYC).", "Of these, the runs added for the analysis of the shells (methods run: r²SCAN) used 3.7 vCPU-minutes.", "Of these, the runs added for the analysis of the band edges (methods run: r²SCAN) used 2.9 vCPU-minutes.", "A calculation may also rest on runs that weren't added for it."]}}